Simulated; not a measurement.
{"formula": "BaLa2CoO5", "space_group": "Immm", "property": "band gap and magnetic moments under pressure", "method": {"name": "r²SCAN+U (U = 2.3 eV on Co), from cells of slightly less and more volume with the shape and atoms relaxed, at 0 K", "program": "dft", "known_error": "In our tests of r²SCAN on nine mostly stiff crystals without moments, the gap's dE/d ln V was on average 1.0 eV from the measured one and its dE/dP 7 meV per GPa, though a soft crystal's error per GPa can be many times that, and those tests say nothing of a magnet's slopes."}, "notes": ["The remaining notes are on the crystal's structure and ground state.", "In our tests on oxides, the gap in r²SCAN with a U missed measured ones by 0.5 eV on average, and was about as often too wide as too narrow.", "r²SCAN+U can choose the wrong magnetic order, or give one to a crystal that really has none."], "values": {"gap_slope_with_pressure_meV_per_GPa": -36.6, "gap_slope_with_log_volume_eV": 4.41, "least_direct_gap_slope_with_log_volume_eV": 4.3, "log_moment_slope_with_log_volume": 0.04, "hydrostatic_bulk_modulus_GPa": 120}, "structure": {"cell": {"a": 3.866, "b": 6.063, "c": 11.983}, "sites": [["Ba", "2a", 0, 0, 0], ["La", "4j", 0.5, 0, 0.2974], ["Co", "2c", 0.5, 0.5, 0], ["O", "2d", 0.5, 0, 0.5], ["O", "8l", 0, 0.2436, 0.3568]], "relaxed_in": "r²SCAN+U (U = 2.3 eV on Co)", "starting_structure": "a calculated one from the Open Quantum Materials Database"}, "ground_state": {"method": "r²SCAN+U", "program": "dft", "energy_above_hull_meV_per_atom": 18, "band_gap_eV": 2.23, "magnetic_order": "antiferromagnetic"}, "notes_on_the_results": {"notes": ["With 2% less and more volume (steps of 0.02 in ln V), and the shape and atoms relaxed, in the same magnetic order, the pressure changes by +2.51 and −2.30 GPa, which is a bulk modulus of 120 GPa. Each 1% of volume changes a by 0.29%, b by 0.37% and c by 0.34%.", "The r²SCAN+U gap changes by −89 meV when squeezed and by +87 meV when stretched, so dE/d ln V is 4.41 eV and dE/dP is −36.6 meV per GPa.", "The least direct gap changes by −87 meV when squeezed and by +85 meV when stretched, so its dE/d ln V is 4.30 eV and its dE/dP is −35.7 meV per GPa.", "The integral of the spin density's size, which is 0.33 μB per atom, changes by −0.09% when squeezed and by +0.08% when stretched, so d ln m/d ln V is 0.04.", "The remaining notes are on the crystal's structure and ground state.", "The crystal lies 18 meV per atom above another structure of this formula, one from our own calculations in space group I4/mcm."]}, "run_times": {"this_property": ["r²SCAN+U relaxation in a fixed cell, 7 runs (18 atoms, 160 k-points, spin-polarised): from 20 s (3 steps) to 66 s (5 steps) on 16 vCPUs, summing to 4.8 min.", "r²SCAN+U single point with band energies, 3 runs (18 atoms, 160 k-points, bands at 24 k-points, spin-polarised): 28 to 46 s each on 16 vCPUs (Intel Xeon), summing to 1.7 min.", "Together these used 1.7 vCPU-hours."]}}